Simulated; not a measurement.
{"formula": "RbCu(SeO4)2", "space_group": "C2/m", "property": "effective masses", "method": {"name": "r²SCAN without spin–orbit coupling or phonons, as the bare bands' conductivity masses, averaged over each edge's carriers at 300 K", "program": "The DFT code and BoltzTraP2 26.3.1"}, "notes": ["A carrier's mass is the harmonic mean over directions.", "The distance to the next band is the least at one k-point, among the states within 0.1 eV of the edge.", "Values are capped at 50 mₑ. A heavier mass is only rough, and the interpolation's noise can make it far too light.", "Coordinates of k are in the reciprocal axes of the conventional cell.", "The remaining notes are on the crystal's structure and ground state.", "In our tests on oxides and fluorides of Cu or Ag that is beyond divalent, the gap in r²SCAN was typically 45 to 65% narrower than HSE06's, which may itself be too wide."], "caution": "Some of these results are doubtful; see the notes after them.", "values": {"electron_mass_mₑ": 3.7, "electron_masses_by_direction_mₑ": {"along b": 1.3, "at 14° from the normal to the bc plane": 36, "at 14° from c": "over 50"}, "electron_density_of_states_mass_mₑ": 9.9, "effective_density_of_conduction_states_at_300_K_per_cm3": 7.8e+20, "conduction_bottom_at": "near k = (0, 0.49, 0.5)", "distance_to_the_next_conduction_band_eV": 4.25, "hole_mass_mₑ": 3.1, "hole_masses_by_direction_mₑ": {"along b": 1.1, "at 7° from the normal to the bc plane": 42, "at 7° from c": "over 50"}, "hole_density_of_states_mass_mₑ": 8.6, "effective_density_of_valence_states_at_300_K_per_cm3": 6.3e+20, "valence_top_at": "zone-boundary point k = (1, 0, −0.5)", "distance_to_the_next_valence_band_eV": 0.24}, "structure": {"cell": {"a": 10.728, "b": 5.139, "c": 7.524, "beta": 117.06}, "sites": [["Rb", "2a", 0, 0, 0], ["Cu", "2d", 0, 0.5, 0.5], ["Se", "4i", 0.1905, 0, 0.6455], ["O", "4i", 0.1793, 0, 0.4249], ["O", "4i", 0.3441, 0, 0.8337], ["O", "8j", 0.105, 0.2562, 0.6861]], "relaxed_in": "r²SCAN", "starting_structure": "a calculated one, made by putting other elements into a structure from the Materials Project or the Crystallography Open Database and relaxing it with the learned potential PET-OMat"}, "ground_state": {"method": "r²SCAN", "program": "dft", "energy_above_hull_meV_per_atom": 50, "magnetic_order": "none"}, "notes_on_the_results": {"notes": ["Electrons, whose edge lies at a point near k = (0, 0.49, 0.5): 1.28 mₑ along b, 35.7 at 14° from the normal to the bc plane and 180 at 14° from c, with a harmonic mean of 3.67. Their density-of-states mass, with all bands and valleys, is 9.86 mₑ. At the edge's own wavevector, the next band lies 4.86 eV higher. Among the states within 0.1 eV of the edge, that vertical distance falls to about 4.25 eV.", "Holes, whose edge lies at the zone-boundary point k = (1, 0, −0.5): 1.06 mₑ along b, 41.5 at 7° from the normal to the bc plane and 290 at 7° from c, with a harmonic mean of 3.09. Their density-of-states mass, with all bands and valleys, is 8.61 mₑ. At the edge's own wavevector, the next band lies 0.34 eV lower. Among the states within 0.1 eV of the edge, that vertical distance falls to about 0.24 eV.", "The gap of these bands, 0.86 eV, is well under HSE06's with spin–orbit coupling, 2.05, but HSE06 can overstate the gaps of such compounds, so either may be the nearer."], "on_the_method": {"known_error": "We have no test on bands as narrow as its electrons' and holes', whose masses depend strongly on the functional, and whose real carriers often hop as small polarons."}}, "run_times": {"this_property": ["r²SCAN single point with band energies, 5 runs (12 atoms, 120 k-points): from 11 s (bands at 320 k-points) to 24 s (bands at 283 k-points) on 16 vCPUs (Intel Xeon), summing to 88 s.", "r²SCAN single point with band energies (12 atoms, 120 k-points, bands at 1 k-point): 21 s on 4 vCPUs (Intel Xeon).", "BoltzTraP2, band interpolation and Boltzmann transport (12 atoms, 6 bands, 581 irreducible k-points): 7 s on 4 vCPUs (AMD EPYC).", "Together these used 25 vCPU-minutes."]}}